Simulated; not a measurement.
{"formula": "Sb2S3", "space_group": "Pnma", "property": "a dopant's or impurity's charge states, levels and formation energy", "of": {"defect": "Gd on Sb's site", "site": ["Sb", "4c", 0.3524, 0.25, 0.9652]}, "series": ["Guests on Sb's site in Sb2S3 (Pnma)", "Gd on Sb's site in different crystals"], "results": {"r²SCAN+rVV10": {"method": {"name": "r²SCAN+rVV10 supercell at one k-point, searched from several starting structures in PBEsol, corrected for its size, and set against HSE06's band edges, with the 4f electrons of Gd held in the core, as many as Gd³⁺ has", "program": "VASP 6.6.1 for the supercells and the alignment of the band edges, and our DFT code for the host's permittivities, gap in HSE06 and competing phases, with our own scripts for the search, the relaxations and the size correction", "known_error": "As it's run here, against 16 measured levels of s and p elements on a site (12 in Si or Ge), this method was 0.09 eV off on average, or 7% of the gap (34% at worst), where guessing mid-gap is 31% off. That passed our mark. It gave no value for 2 more. The tests of the method as it's run here weren't blind: the calculation, and our rules for which values count, were refined after results on those cases had been seen, though nothing was fitted to them. Any level at which the 4f shell of Gd gains or loses an electron is missing, and so is any charge that needs one. Formation energies were checked only for 8 interstitial 3d metals in Si, and were 0.43 eV (16%) from measured ones on average, and mostly too low.", "formation_energies": "They are VASP's, and aren't shifted to our DFT code's, since no repeat in that code gave one. Only one of the host's elements is set by our DFT code's formation energy of the host. VASP's PAW files here are lighter, and on 247 binary compounds such files' formation energies differed from our DFT code's by 2% on average, but by up to 0.6 eV an ion in oxides."}, "values": {"stable_charges": null, "transition_levels": null, "formation_energy_with_fermi_level_at_valence_band_top_eV": null, "formation_energy_with_fermi_level_in_mid_gap_eV": null}}, "HSE06": {"method": {"name": "HSE06 supercell at one k-point, with the atoms relaxed from where r²SCAN+rVV10 left them after a search in PBEsol, and corrected for its size, with the 4f electrons of Gd held in the core, as many as Gd³⁺ has", "program": "Our DFT code, after the semilocal runs in VASP 6.6.1, with our own scripts for the search, the relaxations and the size correction", "known_error": "As it's run here, against 18 measured levels of s and p elements on a site (13 in Si or Ge), this method was 0.08 eV off on average, or 9% of the gap (36% at worst), and mostly too high, where guessing mid-gap is 32% off. That passed our mark. The tests of the method as it's run here weren't blind: the calculation, and our rules for which values count, were refined after results on those cases had been seen, though nothing was fitted to them. Any level at which the 4f shell of Gd gains or loses an electron is missing, and so is any charge that needs one."}, "values": {"stable_charges": null, "transition_levels": null}}, "DD-RSH-CAM": {"method": {"name": "DD-RSH-CAM supercell at one k-point, with the atoms relaxed from where r²SCAN+rVV10 left them after a search in PBEsol, and corrected for its size, with the 4f electrons of Gd held in the core, as many as Gd³⁺ has", "program": "Our DFT code, after the semilocal runs in VASP 6.6.1, with our own scripts for the search, the relaxations and the size correction", "known_error": "As it's run here, against 16 measured levels of s and p elements on a site (13 in Si or Ge), this method was 0.10 eV off on average, or 10% of the gap (42% at worst), and mostly too high, where guessing mid-gap is 31% off. That passed our mark. It gave no value for 2 more. The tests of the method as it's run here weren't blind: the calculation, and our rules for which values count, were refined after results on those cases had been seen, though nothing was fitted to them. Any level at which the 4f shell of Gd gains or loses an electron is missing, and so is any charge that needs one."}, "values": {"stable_charges": null, "transition_levels": null}}}, "explaining_quantities": {"about": "These are for the first supercell, and the charges that came out stable, except those whose energy is only an estimate. Each functional relaxes from the last one's structure, and stops once it's predicted to gain under 8 meV more (16 in r²SCAN, after its first step), so distances may be a few hundredths of an Å off its own minimum, or still the last one's. One k-point can split bonds that should be equal, by as much as 6% for a soft centre in a narrow gap, and so a splitting of that size doesn't show a real distortion. A guest's move off its site may be false too. Orbitals are Kohn–Sham ones at the supercell's one k-point, which misses the band edges, and count from that functional's own valence-band top with no correction for the cell's charge, so they aren't transition levels. The nearest atoms needn't all be bonded.", "host_band_edges_on_r²SCAN+rVV10's_structure_with_the_mean_potentials_aligned": {"r²SCAN+rVV10": {"valence_band_top_eV": 0.0, "conduction_band_bottom_eV": 1.45}, "HSE06": {"valence_band_top_eV": -0.23, "conduction_band_bottom_eV": 1.6}}, "r²SCAN+rVV10": {"moments_and_shares": "within VASP's atomic spheres", "nearest_atoms_of_the_replaced_atom_Å": {"S": [2.47, 2.68, 2.68, 2.84, 2.84]}, "by_charge": {"+2": {"is_settled": false, "nearest_atoms_Å": {"S": [2.73, 2.74, 2.81, 2.83, 2.86, 2.9, 2.96, 3.2]}, "guest_off_its_site_Å": 0.91, "the_cell's_moment_μB": 0, "highest_filled_orbital": {"eV": -0.14, "percent_on_the_guest": 0}, "lowest_empty_orbital": {"eV": 1.66, "percent_on_the_guest": 3}}, "0": {"is_settled": false, "nearest_atoms_Å": {"S": [2.8, 2.8, 2.81, 2.83, 2.84, 2.95, 2.97]}, "guest_off_its_site_Å": 0.5, "largest_move_of_a_host_atom_Å": 0.2, "the_cell's_moment_μB": 0, "highest_filled_orbital": {"eV": -0.09, "percent_on_the_guest": 1}, "lowest_empty_orbital": {"eV": 1.78, "percent_on_the_guest": 4}}, "-2": {"is_settled": false, "nearest_atoms_Å": {"S": [2.67, 2.77, 2.79, 2.79, 2.83, 2.88, 3.01]}, "guest_off_its_site_Å": 0.33, "largest_move_of_a_host_atom_Å": 0.75, "the_cell's_moment_μB": 0, "highest_filled_orbital": {"percent_on_the_guest": 4}, "lowest_empty_orbital": {"eV": 1.72, "percent_on_the_guest": 1}}}}, "HSE06": {"moments_and_shares": "Hirshfeld's and Voronoi's, in our DFT code", "nearest_atoms_of_the_replaced_atom_Å": {"S": [2.44, 2.67, 2.67, 2.82, 2.83]}, "by_charge": {"+2": {"is_settled": false, "nearest_atoms_Å": {"S": [2.73, 2.75, 2.81, 2.83, 2.86, 2.9, 2.96, 3.23]}, "guest_off_its_site_Å": 0.92, "largest_move_of_a_host_atom_Å": 0.77, "the_cell's_moment_μB": 0, "highest_filled_orbital": {"eV": -0.19, "percent_on_the_guest": 0}, "lowest_empty_orbital": {"eV": 2.11, "percent_on_the_guest": 1}}, "0": {"is_settled": false, "nearest_atoms_Å": {"S": [2.8, 2.8, 2.81, 2.83, 2.83, 2.96, 2.97]}, "guest_off_its_site_Å": 0.5, "largest_move_of_a_host_atom_Å": 0.22, "the_cell's_moment_μB": 0, "highest_filled_orbital": {"eV": -0.13, "percent_on_the_guest": 1}, "lowest_empty_orbital": {"eV": 2.21, "percent_on_the_guest": 1}}, "-2": {"is_settled": false, "nearest_atoms_Å": {"S": [2.66, 2.76, 2.77, 2.79, 2.83, 2.87, 3.0]}, "guest_off_its_site_Å": 0.36, "largest_move_of_a_host_atom_Å": 0.78, "the_cell's_moment_μB": 0, "highest_filled_orbital": {"eV": 0.51, "percent_on_the_guest": 1}, "lowest_empty_orbital": {"eV": 2.14, "percent_on_the_guest": 1}}}}, "DD-RSH-CAM": {"moments_and_shares": "Hirshfeld's and Voronoi's, in our DFT code", "nearest_atoms_of_the_replaced_atom_Å": {"S": [2.44, 2.67, 2.67, 2.82, 2.83]}, "by_charge": {"+2": {"is_settled": false, "nearest_atoms_Å": {"S": [2.73, 2.75, 2.81, 2.84, 2.86, 2.9, 2.96, 3.22]}, "guest_off_its_site_Å": 0.92, "largest_move_of_a_host_atom_Å": 0.78, "the_cell's_moment_μB": 0, "highest_filled_orbital": {"eV": -0.2, "percent_on_the_guest": 0}, "lowest_empty_orbital": {"eV": 2.08, "percent_on_the_guest": 1}}, "0": {"is_settled": false, "nearest_atoms_Å": {"S": [2.81, 2.81, 2.82, 2.84, 2.84, 2.96, 2.98]}, "guest_off_its_site_Å": 0.51, "largest_move_of_a_host_atom_Å": 0.22, "the_cell's_moment_μB": 0, "highest_filled_orbital": {"eV": -0.14, "percent_on_the_guest": 1}, "lowest_empty_orbital": {"eV": 2.2, "percent_on_the_guest": 1}}, "-2": {"is_settled": false, "nearest_atoms_Å": {"S": [2.67, 2.77, 2.77, 2.79, 2.83, 2.87, 3.0]}, "guest_off_its_site_Å": 0.35, "largest_move_of_a_host_atom_Å": 0.77, "the_cell's_moment_μB": 0, "highest_filled_orbital": {"eV": 0.5, "percent_on_the_guest": 1}, "lowest_empty_orbital": {"eV": 2.12, "percent_on_the_guest": 1}}}}}, "structure": {"host": {"relaxed_in": "r²SCAN+rVV10", "relaxed_by": "our DFT code", "cell": {"a": 11.467, "b": 3.841, "c": 11.223}, "sites": [["Sb", "4c", 0.029, 0.25, 0.1735], ["Sb", "4c", 0.3524, 0.25, 0.9652], ["S", "4c", 0.0497, 0.25, 0.6223], ["S", "4c", 0.2047, 0.25, 0.3092], ["S", "4c", 0.3759, 0.25, 0.561]], "starting_structure": "a calculated one from the Materials Project"}, "defect_in_r²SCAN+rVV10": {"supercell_vectors_Å": [[0.0, 0.0, -11.223], [0.0, -11.467, 0.0], [-11.522, 0.0, 0.0]], "the_16_nearest_atoms_from_the_guest_by_charge_Å": {"+2, not settled": [["S", -1.65, 0.49, -2.11], ["S", 1.83, 1.62, 1.25], ["S", 1.75, -2.17, 0.28], ["S", -0.51, 2.18, -1.73], ["S", -1.92, -2.1, 0.25], ["S", -2.05, 1.64, 1.22], ["S", 1.83, -0.24, -2.32], ["S", -0.09, -1.16, 2.98], ["Sb", -0.11, -3.3, 1.64], ["Sb", 3.78, 0.44, -0.78], ["Sb", -3.93, 0.65, -0.49], ["Sb", -0.01, 2.53, 3.41], ["Sb", 1.82, 3.88, 0.3], ["Sb", -2.06, 3.89, 0.12], ["Sb", 1.69, 1.8, -3.76], ["Sb", 1.84, -3.82, -2.3]], "0, not settled": [["S", 0.01, 2.5, -1.25], ["S", -1.93, 1.41, 1.46], ["S", 1.95, 1.41, 1.46], ["S", -1.93, -0.41, -2.03], ["S", 1.93, -0.41, -2.03], ["S", 1.8, -2.23, 0.68], ["S", -1.82, -2.24, 0.68], ["S", 0.0, -1.36, 3.49], ["Sb", 3.85, 0.3, -0.35], ["Sb", -3.85, 0.29, -0.36], ["Sb", -0.01, -3.41, 2.0], ["Sb", -1.85, 3.62, 0.33], ["Sb", 1.86, 3.62, 0.31], ["Sb", 1.9, 1.6, -3.51], ["Sb", -1.9, 1.6, -3.52], ["Sb", 0.03, 2.41, 3.74]], "-2, not settled": [["S", 1.67, -2.05, 0.35], ["S", -1.85, 1.33, 1.58], ["S", -1.9, -0.45, -2.0], ["S", 0.08, 2.52, -1.2], ["S", 1.99, 1.32, 1.52], ["S", 2.02, -0.34, -2.02], ["S", -1.85, -2.26, 0.72], ["Sb", -3.78, 0.15, -0.27], ["Sb", 3.85, 0.21, -0.26], ["Sb", -1.81, 3.55, 0.46], ["S", 0.41, -1.62, 3.68], ["Sb", 1.92, 3.57, 0.43], ["Sb", -1.83, 1.61, -3.43], ["Sb", 0.81, -3.66, 1.96], ["Sb", 2.01, 1.67, -3.48], ["Sb", 0.13, 2.3, 3.86]]}}}, "notes": {"on all the methods": ["Charges from +2 to −2 were calculated, in a supercell of 60 atoms whose images lie 11.2 Å apart. There, at one mean-value k-point, away from Γ, VASP relaxed 45 defect structures with PBEsol, and then, with r²SCAN+rVV10, the best at each charge that the defect held. A relaxation stops, often at its first step in the second functional, once it is predicted to gain under 4 meV more in the first or 8 meV in the second (16 after its first step), and that gain is counted. One that runs out of steps may have up to 50 meV left. The size correction (after Kumagai and Oba) uses a static permittivity of 11 to 126 by axis. Each of two sites of Sb had its own search through the charges. The numbers here are for the site Sb2, on which the defect costs least in PBEsol at a charge of 0.", "The levels on the other site are only for information, and are from r²SCAN+rVV10's energies, counted from HSE06's valence-band top. On Sb1 it costs 0.02 eV less in mid-gap, and has (+2/0) at 0.45 eV; (0/−2) unsettled at 1.44 eV. So a lower state on another site may have been missed.", "An electron that might trap itself beside it wasn't sought.", "This Gd has its usual valence at a charge of 0, so at −2 the last electrons may be trapped on the host's atoms beside it.", "This Gd has no valence electron left to give once the defect's charge is 0, so at +2 the further holes are on the host's atoms.", "Only the nearest neighbours are listed, so longer bonds may be left out.", "An element's sites are numbered in the order in which the structure lists them.", "Every value leaves out spin–orbit coupling, which in r²SCAN+rVV10 narrows the host's gap by 0.06 eV (4%).", "The host was relaxed with its symmetry kept. On a coarser k-mesh that both codes took, VASP's gap with the supercell's PAW files differs from our DFT code's in HSE06 by −0.042 eV (−2.3%), and in DD-RSH-CAM by −0.082 eV (−4.5%). The conduction-band bottom is set by our DFT code's gap, so depths below it from VASP's cells would change by as much against VASP's own.", "DD-RSH-CAM's share of exact exchange comes from the electronic permittivity in r²SCAN, and wasn't made self-consistent. Fitted to the screening in the random-phase approximation on r²SCAN's bands, its inverse range is 1.24 Å⁻¹.", "The search can miss a lower structure. In the quickest 59 settled defects of a random sample, twelve further random starting structures at each charge that they held lowered the least energy at some Fermi level by over 0.1 eV in 8, in r²SCAN's first supercell, and by up to 1.3 eV (26% of that gap). This record's search had no such random structures.", "These energies are the first supercell's alone, at one k-point. ", "To scale any error here, 0.1 eV is 5.5% of this crystal's gap in HSE06. The tests and other runs of ours that the methods' notes cite mostly used earlier builds of the programs."], "on r²SCAN+rVV10": ["The band edges are HSE06's, by our DFT code, 1.8 eV apart, with the top placed by VASP. Aligned by the mean electrostatic potential, HSE06's valence-band top lies 0.23 eV below r²SCAN+rVV10's, and its conduction-band bottom 0.15 eV above r²SCAN+rVV10's, whose gap is 1.45 eV with the supercell's settings. Unless it is said below, a deep level stays put while those edges move, so its depth changes by that edge's shift.", "The defect's levels aren't settled, since at a charge of −2 a rearrangement reached the far half of the cell. Started from the same rearrangement, the perfect supercell gains nothing that matters in PBEsol, so the rearrangement is the defect's own, and reaches too far for this cell.", "The study goes on without counting those runs of the defect, so none of the numbers below is settled. As the Fermi level rises through the gap, the defect's charge goes from +2 to 0, then −2. (+2/0) lies 0.43 eV above the valence-band top and 1.40 eV below the conduction-band bottom. It takes more than one electron at once, and there the charge +1 lies at most 0.43 eV higher (which is what a free hole adds to the charge of 0), so the size of any negative U isn't known. (0/−2) lies 1.52 eV above the valence-band top and 0.31 eV below the conduction-band bottom. It takes more than one electron at once (negative U), and there the charge −1 lies 0.18 eV higher.", "At a charge of 0, it has 7 S at 2.80 to 2.97 Å, where Sb had 5 S at 2.47 to 2.84 Å, and lies 0.5 Å off the site. At a charge of +2, it has 8 S at 2.73 to 3.20 Å, where Sb had 5 S at 2.47 to 2.84 Å, and lies 0.9 Å off the site, and 2 S atoms have moved 0.7 to 0.8 Å towards the defect's site, and two S have formed a bond of 2.08 Å. At a charge of −2, it has 7 S at 2.67 to 3.01 Å, where Sb had 5 S at 2.47 to 2.84 Å, and lies 0.3 Å off the site, and one Sb atom has moved 0.8 Å off its site.", "Formation energy, not settled: 0.26 eV with the Fermi level in mid-gap (−0.60 eV at the valence-band top and −0.36 eV at the conduction-band bottom), under the conditions of growth that favour the defect most, with chemical potentials, counted from the elements at 0 K, of −5.25 eV for Gd and 0.00 eV for Sb, in equilibrium with solid Gd₂S₃ from the Materials Project. Where the energy is below zero, the defect would form until it had moved the Fermi level.", "At a charge of −2 the defect can capture a hole from the valence-band top, which frees 1.34 eV. Its luminescence isn't settled, since its levels aren't, so these numbers are only for information. The atoms then move, by 11.5 amu^½ Å in mass-weighted distance, and give 0.74 eV to phonons, so the emission peaks at 0.60 eV. Of that relaxation, 0.05 eV is the correction for the cell's size, mostly for the ions' polarisation beyond it. The motion and its forces are only those within the cell. By the forces that set off that motion, the phonons' mean energy is 13 meV, and so the Huang–Rhys factor is 58. That makes the band 0.23 eV wide at half its height in the cold, and 0.47 eV at 300 K. The two states' parabolas cross 0.12 eV up, which is the classical barrier to capture without light. Any error in HSE06's gap passes into these energies. This capture is at the level (−1/−2), 1.34 eV above the valence-band top and 0.49 eV below the conduction-band bottom. That isn't among the levels above, since the state at a charge of −1 misses being stable by 0.18 eV where it comes nearest. In that state, with one unpaired electron and 49% of the atoms' spin on one Sb, it has 7 S at 2.76 to 3.01 Å, where Sb had 5 S at 2.47 to 2.84 Å, and lies 0.4 Å off the site.", "At a charge of −2 at least one starting structure didn't settle, or moved atoms too far out for this cell, and is left out. The 4f electrons of Gd are held in the core, so any band edge, level or trapping that they would bring is left out.", "These further numbers aren't settled. Another state at a charge of −2 isn't counted, since a rearrangement reached the far half of the cell. If it is counted, then by r²SCAN+rVV10's own states, at +2, 0, −1 and −2, (0/−2) lies 0.58 eV below the conduction-band bottom.", "The chemical potentials rest on energies at 0 K in r²SCAN+rVV10, by our DFT code, of the elements, the host and any competing phases, each relaxed within its symmetry and searched for lower magnetic states in small cells. Those phases were picked from lists of known and predicted crystals by earlier calculations and learned potentials' estimates, so one may have been missed. Unmeasured cells that seem to be only the host with a little of the guest weren't counted.", "The formation energy depends only on the difference between the two chemical potentials, and other pairs may give the same.", "In our DFT code's runs too the 4f electrons of Gd were held in the core, which can put a potential that is counted from the metal some tenths of an eV off."], "on HSE06": ["The defect's levels aren't settled, since at a charge of −2 a rearrangement reached the far half of the cell. Started from the same rearrangement, the perfect supercell gains nothing that matters in PBEsol, so the rearrangement is the defect's own, and reaches too far for this cell. The study goes on without counting those runs of the defect, so none of the numbers below is settled.", "Our DFT code then relaxed the perfect cell and five of the defect's structures in HSE06, on the same lattice but without dispersion forces. The perfect cell's atoms moved by up to 0.03 Å, which gained 0.14 eV, and the defect's structures were given the same moves beforehand. The valence-band top and the gap of 1.84 eV are HSE06's by our DFT code for the crystal's own cell, whose atoms were relaxed likewise, but on a k-mesh and with its symmetry kept. That widened the gap by 0.01 eV.", "At each structure's end our DFT code searched for a lower electronic state, with the net spin free. The atoms were held in that search, so it can miss a state that is lower only once they have moved. For the states that count it found none more than 0.03 eV lower.", "As the Fermi level rises through the gap, the defect's charge goes from +2 to 0, then −2. (+2/0) lies 0.49 eV above the valence-band top and 1.35 eV below the conduction-band bottom. It takes more than one electron at once, and there the charge +1 lies at most 0.49 eV higher (which is what a free hole adds to the charge of 0), so the size of any negative U isn't known. (0/−2) lies 1.56 eV above the valence-band top and 0.27 eV below the conduction-band bottom. It takes more than one electron at once (negative U), and there the charge −1 lies 0.17 eV higher.", "Counting from the valence-band top, the study from r²SCAN+rVV10's energies, in HSE06's gap of 1.83 eV on r²SCAN's structure, has (+2/0) at 0.43 eV; (0/−2) at 1.52 eV.", "At a charge of 0, it has 7 S at 2.80 to 2.97 Å, where Sb had 5 S at 2.43 to 2.83 Å, and lies 0.5 Å off the site. At a charge of +2, it has 8 S at 2.73 to 3.23 Å, where Sb had 5 S at 2.43 to 2.83 Å, and lies 0.9 Å off the site, and 2 S atoms have moved 0.8 Å towards the defect's site, and two S have formed a bond of 2.07 Å. At a charge of −2, it has 7 S at 2.66 to 3.00 Å, where Sb had 5 S at 2.43 to 2.83 Å, and lies 0.4 Å off the site, and one Sb atom has moved 0.8 Å off its site.", "The defect's own relaxation in HSE06 gained 0.04 eV at +2, 0.03 eV at 0, 0.05 eV at −1 and 0.08 eV at −2.", "At a charge of −2 the defect can capture a hole from the valence-band top, which frees 1.39 eV. Its luminescence isn't settled, since its levels aren't, so these numbers are only for information. The atoms then move, by 12.8 amu^½ Å in mass-weighted distance, and give 0.87 eV to phonons, so the emission peaks at 0.52 eV. Of that relaxation, 0.06 eV is the correction for the cell's size, mostly for the ions' polarisation beyond it. The motion and its forces are only those within the cell. By the forces that set off that motion, the phonons' mean energy is 13 meV, and so the Huang–Rhys factor is 68. That makes the band 0.25 eV wide at half its height in the cold, and 0.50 eV at 300 K. The two states' parabolas cross 0.08 eV up, which is the classical barrier to capture without light. Any error in HSE06's gap passes into these energies. This capture is at the level (−1/−2), 1.39 eV above the valence-band top and 0.45 eV below the conduction-band bottom. That isn't among the levels above, since the state at a charge of −1 misses being stable by 0.17 eV where it comes nearest. In that state, with one unpaired electron and 52% of the atoms' spin on one Sb, it has 7 S at 2.73 to 3.04 Å, where Sb had 5 S at 2.43 to 2.83 Å, and lies 0.4 Å off the site.", "At a charge of −2 at least one starting structure didn't settle, or moved atoms too far out for this cell, and is left out. The 4f electrons of Gd are held in the core, so any band edge, level or trapping that they would bring is left out. That near the conduction-band bottom, and at so high a charge, (0/−2) may not lie in the gap at all, given the error of the correction for the cell's size.", "These further numbers aren't settled. Another state at a charge of −2 isn't counted, since a rearrangement reached the far half of the cell before the hybrid's own relaxation. If it is counted, then by HSE06's own states, at +2, 0, −1 and −2, (0/−2) lies 0.56 eV below the conduction-band bottom."], "on DD-RSH-CAM": ["The defect's levels aren't settled, since at a charge of −2 a rearrangement reached the far half of the cell. Started from the same rearrangement, the perfect supercell gains nothing that matters in PBEsol, so the rearrangement is the defect's own, and reaches too far for this cell. The study goes on without counting those runs of the defect, so none of the numbers below is settled.", "Our DFT code then relaxed the perfect cell and five of the defect's structures in DD-RSH-CAM, on the same lattice but without dispersion forces. The perfect cell's atoms moved by up to 0.03 Å, which gained 0.10 eV, and the defect's structures were given the same moves beforehand. The valence-band top and the gap of 1.81 eV are DD-RSH-CAM's by our DFT code for the crystal's own cell, whose atoms were relaxed likewise, but on a k-mesh and with its symmetry kept. That widened the gap by 0.01 eV. DD-RSH-CAM's share of exact exchange falls from 100% at short range to 9% at long range, which is the inverse of the crystal's electronic permittivity, and is half way between at 0.4 Å.", "At each structure's end our DFT code searched for a lower electronic state, with the net spin free. The atoms were held in that search, so it can miss a state that is lower only once they have moved. For the states that count it found none more than 0.03 eV lower.", "As the Fermi level rises through the gap, the defect's charge goes from +2 to 0, then −2. (+2/0) lies 0.48 eV above the valence-band top and 1.33 eV below the conduction-band bottom. It takes more than one electron at once, and there the charge +1 lies at most 0.48 eV higher (which is what a free hole adds to the charge of 0), so the size of any negative U isn't known. (0/−2) lies 1.54 eV above the valence-band top and 0.27 eV below the conduction-band bottom. It takes more than one electron at once (negative U), and there the charge −1 lies 0.19 eV higher.", "Counting from the valence-band top, the study from r²SCAN+rVV10's energies, in HSE06's gap of 1.8 eV, has (+2/0) at 0.43 eV; (0/−2) at 1.52 eV. That puts (+2/0) 1.40 eV and (0/−2) 0.31 eV below HSE06's conduction-band bottom.", "At a charge of 0, it has 7 S at 2.81 to 2.98 Å, where Sb had 5 S at 2.44 to 2.83 Å, and lies 0.5 Å off the site. At a charge of +2, it has 8 S at 2.73 to 3.22 Å, where Sb had 5 S at 2.44 to 2.83 Å, and lies 0.9 Å off the site, and 2 S atoms have moved 0.7 to 0.8 Å towards the defect's site, and two S have formed a bond of 2.07 Å. At a charge of −2, it has 7 S at 2.67 to 3.00 Å, where Sb had 5 S at 2.44 to 2.83 Å, and lies 0.4 Å off the site, and one Sb atom has moved 0.8 Å off its site.", "The defect's own relaxation in DD-RSH-CAM gained 0.03 eV at +2, 0.02 eV at 0, 0.04 eV at −1 and 0.07 eV at −2.", "At a charge of −2 the defect can capture a hole from the valence-band top, which frees 1.36 eV. Its luminescence isn't settled, since its levels aren't, so these numbers are only for information. The atoms then move, by 12.4 amu^½ Å in mass-weighted distance, and give 0.81 eV to phonons, so the emission peaks at 0.55 eV. Of that relaxation, 0.06 eV is the correction for the cell's size, mostly for the ions' polarisation beyond it. The motion and its forces are only those within the cell. By the forces that set off that motion, the phonons' mean energy is 13 meV, and so the Huang–Rhys factor is 64. That makes the band 0.24 eV wide at half its height in the cold, and 0.49 eV at 300 K. The two states' parabolas cross 0.09 eV up, which is the classical barrier to capture without light. Any error in DD-RSH-CAM's gap passes into these energies. This capture is at the level (−1/−2), 1.36 eV above the valence-band top and 0.45 eV below the conduction-band bottom. That isn't among the levels above, since the state at a charge of −1 misses being stable by 0.19 eV where it comes nearest. In that state, with one unpaired electron and 49% of the atoms' spin on one Sb, it has 7 S at 2.75 to 3.03 Å, where Sb had 5 S at 2.44 to 2.83 Å, and lies 0.4 Å off the site.", "At a charge of −2 at least one starting structure didn't settle, or moved atoms too far out for this cell, and is left out. The 4f electrons of Gd are held in the core, so any band edge, level or trapping that they would bring is left out. That near the conduction-band bottom, and at so high a charge, (0/−2) may not lie in the gap at all, given the error of the correction for the cell's size.", "These further numbers aren't settled. Another state at a charge of −2 isn't counted, since a rearrangement reached the far half of the cell before the hybrid's own relaxation. If it is counted, then by DD-RSH-CAM's own states, at +2, 0, −1 and −2, (0/−2) lies 0.54 eV below the conduction-band bottom."]}, "run_times": ["HSE06 single point, with a search for lower states, in our DFT code, 2 runs (60 atoms): 349 to 643 s each on 8 vCPUs (Intel Xeon).", "HSE06 relaxation, with a search for lower states, in our DFT code, 6 runs (60 atoms): 220 to 1,454 s each on 8 vCPUs (AMD EPYC, Intel Xeon).", "HSE06 band edges of the host in our DFT code, 2 runs (20 atoms): 36 to 42 s each on 16 vCPUs (AMD EPYC).", "HSE06 relaxation of the host's own cell in our DFT code (20 atoms): 162 s on 8 vCPUs (Intel Xeon).", "DD-RSH-CAM single point, with a search for lower states, in our DFT code, 2 runs (60 atoms): 402 to 1,367 s each on 8 vCPUs (AMD EPYC, Intel Xeon).", "DD-RSH-CAM relaxation, with a search for lower states, in our DFT code, 6 runs (60 atoms): 677 to 1,737 s each on 8 vCPUs (Intel Xeon).", "DD-RSH-CAM band edges of the host in our DFT code, 2 runs (20 atoms): 149 s each on 16 vCPUs (Intel Xeon).", "DD-RSH-CAM relaxation of the host's own cell in our DFT code (20 atoms): 129 s on 8 vCPUs (AMD EPYC)."]}